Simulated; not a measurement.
{"formula": "Li2SO4·H2O", "space_group": "P2_1", "property": "Pockels effect", "method": {"name": "r²SCAN perturbation theory for χ⁽²⁾, the Raman tensors, the Born charges and the vibrations at Γ, in a clamped cell at 0 K and at low optical frequency", "program": "The DFT code, with our own scripts for combining those by Veithen, Gonze and Ghosez's formula", "known_error": "The error of these figures isn't known, since our tests against measurement counted no such run."}, "notes": ["The groups that contain hydrogen are held in one orientation here. In a real crystal such groups often turn or are disordered, which can average their share of the effect away.", "The remaining notes are on the crystal's structure and ground state.", "The gap in r²SCAN is typically 20 to 30% too narrow, by our tests."], "caution": "Some of these results are doubtful; see the notes after them.", "values": {"largest_r_pm_per_V": null, "largest_n3r_pm_per_V": null, "largest_n3r_over_the_permittivity_along_the_field_pm_per_V": null}, "structure": {"cell": {"a": 5.457, "b": 4.822, "c": 8.134, "beta": 107.04}, "sites": [["Li", "2a", 0.0593, 0, 0.3953], ["Li", "2a", 0.1958, 0.51, 0.0067], ["H", "2a", 0.4714, 0.8897, 0.3152], ["H", "2a", 0.4926, 0.633, 0.5489], ["S", "2a", 0.2088, 0.0125, 0.7918], ["O", "2a", 0.0649, 0.1243, 0.6209], ["O", "2a", 0.1025, 0.1336, 0.9241], ["O", "2a", 0.1759, 0.707, 0.7899], ["O", "2a", 0.4136, 0.9631, 0.4088], ["O", "2a", 0.481, 0.0868, 0.8289]], "relaxed_in": "r²SCAN", "starting_structure": "a measured one from the Crystallography Open Database"}, "ground_state": {"method": "r²SCAN", "program": "dft", "energy_above_hull_meV_per_atom": 0, "magnetic_order": "none"}, "notes_on_the_results": {"notes": ["This run failed a check, so its figures are only in these notes, as calculated, and aren't given as values. The polar vibrations' springs are so weak, above all that of the one at 75 cm⁻¹, that an error of 0.06 eV/Å² in the force constants could change the result by more than a quarter. That vibration's kinetic energy is 83% O.", "The electrons' response keeps r²SCAN's own gap, which is about 6.5 eV on its k-mesh, though a mesh can miss the band edges. The cell is clamped, as above its acoustic resonances, so the part that a piezoelectric strain adds is left out.", "r in pm/V, with its electrons' and its ions' parts in brackets, and x along a, y along b and z normal to both: r₂₂ = −1.84 (+0.21, −2.05), r₅₂ = −0.87 (+0.03, −0.90), r₁₂ = +0.73 (−0.11, +0.83), r₃₂ = −0.71 (−0.19, −0.52), r₆₁ = +0.26 (−0.10, +0.36), r₄₁ = −0.24 (+0.03, −0.28), and the other independent entries are smaller.", "The largest coefficient for any polarisation of the light and direction of the field is 1.84 pm/V, for light polarised along b and a field along b. The clamped permittivity along that field is 7.06.", "Of that coefficient, taken as positive, the electrons give −0.21 pm/V and the ions +2.05. The ions' largest parts come from the vibrations at 75 cm⁻¹ (+1.10 pm/V, with its kinetic energy 83% on O) and 170 cm⁻¹ (+0.66 pm/V, with 81% on O and 14% on H). An assumed error of 0.06 eV/Å² in the force constants could change the largest r by about 0.57 pm/V.", "The electrons' refractive index n at low frequency is 1.465 for light polarised at θ = 59° from z and φ = 0° from x; 1.482 at θ = 31° from z and φ = 180° from x; 1.496 along b (x lies along a, and z is normal to a and b). A field E changes the refractive index n by −n³rE/2.", "The product n³r reaches 6.18 pm/V, for about the same light and field as r.", "The ratio of n³r to the clamped permittivity along the field reaches 0.87 pm/V, for about the same light and field as r."]}, "run_times": {"this_property": ["r²SCAN DFPT Raman tensors and χ⁽²⁾ with their ground state (20 atoms, 24 k-points, 60-point k-mesh for the density and further k-points of its own for the field's response): 25 s on 16 vCPUs (AMD EPYC).", "r²SCAN DFPT Γ-point phonons, permittivity and Born charges with their ground state (20 atoms, 48 k-points, further k-points of its own for the field's response): 35 s on 16 vCPUs (Intel Xeon).", "Together these used 16 vCPU-minutes."]}}